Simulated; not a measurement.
{"series": "Substitutes for Ga, and its vacancy, at the Frank partial of vacancy type (Ga core) in GaAs", "what_changes": "the defect", "about": "These values are gathered from the members' own records, and the series may have further members that aren't given here. A pair of members is compared in the methods that have both. The methods disagree on it if two put it in opposite orders, each by more than any stated margin, and it's otherwise too close to tell if one is within that margin. Signs are counted likewise. A percentage is null where the mean size is within the margin. Agreement between methods doesn't show that they're right.", "quantities": [{"quantity": "the binding energy at the best place found, with the Fermi level at mid-gap unless a note says otherwise, in eV (positive for attraction)", "methods_and_checks": ["Plane-wave PAW DFT, on periodic arrays of dislocations 1 to 4 nm apart. r²SCAN relaxed the structures, and the other methods are single points. This kind of calculation missed its small check against measurements. In Si, r²SCAN binds neutral O 44% and neutral B 90% more strongly than measured, and neutral Au 53% more weakly, though measurements average over sites. A weaker check of sites, mostly against images of nitride alloys, passed with 9 of 10: in eight cases in GaN, AlN and diamond (four from one experiment) r²SCAN puts the solute on the observed side of the core, as its size alone would, and in GaN it picks the dislocation that gathers more Al, but not the one that gathers more Mg. Binding energies in other hosts, and the charge levels, are unchecked."], "members": [{"member": "vacancy", "note": "Its charge is −1 at the core and −2 in the perfect crystal. Its record lists doubts.", "r²SCAN": 2.69, "HSE06": 2.9, "dielectric-dependent r²SCAN hybrid": 2.85}, {"member": "Be", "note": "Its charge is −1 at the core and −1 in the perfect crystal. Its record lists doubts.", "r²SCAN": 0.13, "HSE06": 0.14, "dielectric-dependent r²SCAN hybrid": 0.15}, {"member": "B", "r²SCAN": 0.55, "HSE06": 0.56, "dielectric-dependent r²SCAN hybrid": 0.57}, {"member": "C", "note": "Its charge is −1 at the core and +1 in the perfect crystal. The guest has left its site and is bonded to Ga, as when it changes places with a neighbour, both at the core and in the perfect crystal. Its record lists doubts.", "r²SCAN": 1.77, "HSE06": 1.71, "dielectric-dependent r²SCAN hybrid": 1.86}, {"member": "Mg", "note": "Its charge is −1 at the core and −1 in the perfect crystal. Its record lists doubts.", "r²SCAN": 0.68, "HSE06": 0.68, "dielectric-dependent r²SCAN hybrid": 0.7}, {"member": "Al", "r²SCAN": 0.04, "HSE06": 0.03, "dielectric-dependent r²SCAN hybrid": 0.04}, {"member": "Si", "note": "Its charge is +1 at the core and +1 in the perfect crystal. Its record lists doubts.", "r²SCAN": 0.54, "HSE06": 0.56, "dielectric-dependent r²SCAN hybrid": 0.56}, {"member": "P", "note": "Its charge is 0 at the core and +1 in the perfect crystal. The guest has left its site and is bonded to Ga, as when it changes places with a neighbour, both at the core and in the perfect crystal.", "r²SCAN": 1.9, "HSE06": 1.95, "dielectric-dependent r²SCAN hybrid": 2.02}, {"member": "Ti", "note": "Its record lists doubts.", "r²SCAN": 0.42, "HSE06": 0.42, "dielectric-dependent r²SCAN hybrid": 0.44}, {"member": "Cr", "note": "Its charge is −1 at the core and −1 in the perfect crystal. Its record lists doubts.", "r²SCAN": 0.94, "HSE06": 0.87, "dielectric-dependent r²SCAN hybrid": 0.92}, {"member": "Mn", "note": "Its charge is −1 at the core and −1 in the perfect crystal. Its record lists doubts.", "r²SCAN": 0.54, "HSE06": 0.61, "dielectric-dependent r²SCAN hybrid": 0.59}, {"member": "Fe", "note": "Its charge is −1 at the core and −1 in the perfect crystal. Its record lists doubts.", "r²SCAN": 0.57, "HSE06": 0.38, "dielectric-dependent r²SCAN hybrid": 0.5}, {"member": "Ni", "note": "Its charge is 0 at the core and −1 in the perfect crystal.", "r²SCAN": 0.62, "HSE06": 0.57, "dielectric-dependent r²SCAN hybrid": 0.5}, {"member": "Cu", "note": "Its charge is 0 at the core and −2 in the perfect crystal.", "r²SCAN": 0.9, "HSE06": 1.01, "dielectric-dependent r²SCAN hybrid": 0.92}, {"member": "Zn", "note": "Its charge is −1 at the core and −1 in the perfect crystal. Its record lists doubts.", "r²SCAN": 0.28, "HSE06": 0.33, "dielectric-dependent r²SCAN hybrid": 0.31}, {"member": "Ge", "note": "Its charge is +1 at the core and +1 in the perfect crystal. Its record lists doubts.", "r²SCAN": 0.62, "HSE06": 0.64, "dielectric-dependent r²SCAN hybrid": 0.64}, {"member": "As", "note": "Its charge is 0 at the core and +1 in the perfect crystal.", "r²SCAN": 1.89, "HSE06": 1.94, "dielectric-dependent r²SCAN hybrid": 2.01}, {"member": "Cd", "note": "Its charge is −1 at the core and −1 in the perfect crystal. Its record lists doubts.", "r²SCAN": 0.69, "HSE06": 0.71, "dielectric-dependent r²SCAN hybrid": 0.72}, {"member": "Sn", "note": "Its charge is +1 at the core and +1 in the perfect crystal. Its record lists doubts.", "r²SCAN": 0.4, "HSE06": 0.43, "dielectric-dependent r²SCAN hybrid": 0.41}, {"member": "Au", "note": "Its charge is 0 at the core and −1 in the perfect crystal.", "r²SCAN": 1.73, "HSE06": 1.8, "dielectric-dependent r²SCAN hybrid": 1.79}], "agreement": {"margin": 0.03, "all methods": {"on_each_member's_sign": {"agree": 19, "disagree": 0, "too_close_to_tell": 1}, "on_each_pair's_order": {"agree": 171, "disagree": 7, "too_close_to_tell": 12}}, "HSE06 against r²SCAN": {"on_each_member's_sign": {"agree": 19, "disagree": 0, "too_close_to_tell": 1}, "on_each_pair's_order": {"agree": 172, "disagree": 5, "too_close_to_tell": 13}, "mean_difference": 0.017, "mean_absolute_difference_as_percent_of_the_mean_size": 6.1, "mean_absolute_difference_in_changes_between_members_as_percent_of_their_mean_size": 10.9}, "dielectric-dependent r²SCAN hybrid against r²SCAN": {"on_each_member's_sign": {"agree": 20, "disagree": 0}, "on_each_pair's_order": {"agree": 175, "disagree": 3, "too_close_to_tell": 12}, "mean_difference": 0.03, "mean_absolute_difference_as_percent_of_the_mean_size": 5.7, "mean_absolute_difference_in_changes_between_members_as_percent_of_their_mean_size": 8.9}}}]}